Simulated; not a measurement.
{"formula": "Ti5NiSn2", "space_group": "Pm", "property": "altermagnetism and spin splitting", "method": {"name": "r²SCAN", "program": "dft", "known_error": "Its classing of a given order agreed with a second analysis for all 137 antiferromagnets in our tests, so it is as sure as the calculated order and structure."}, "notes": ["These values belong to the calculated collinear order, which may well not be the real one, and another order would have others.", "In the calculated order, spins are opposed in all of the Ti2–Ti3 pairs at 2.66 Å and in none of the Ti4–Ti5 pairs at 2.70 Å. An element's sites are numbered as they come in the structure. The real crystal's pattern can be another.", "The values leave out spin–orbit coupling.", "The remaining notes are on the crystal's structure and ground state.", "r²SCAN can give a metal moments that are too large, or that the real one lacks, and can choose the wrong order."], "caution": "The crystal's structure or ground state is in some doubt; see the notes after the results.", "values": {"is_altermagnet": false, "largest_spin_moment_within_a_sphere_μB": 0.82}, "structure": {"cell": {"a": 5.672, "b": 4.618, "c": 5.86, "beta": 116.26}, "sites": [["Ti", "1a", 0, 0, 0], ["Ti", "1a", 0.0374, 0, 0.4831], ["Ti", "1a", 0.5182, 0, 0.5109], ["Ti", "1b", 0.2994, 0.5, 0.2313], ["Ti", "1b", 0.3665, 0.5, 0.7166], ["Ni", "1b", 0.8265, 0.5, 0.2117], ["Sn", "1a", 0.5146, 0, 0.0272], ["Sn", "1b", 0.8485, 0.5, 0.6801]], "relaxed_in": "r²SCAN", "starting_structure": "a calculated one from the Open Quantum Materials Database"}, "ground_state": {"method": "r²SCAN", "program": "dft", "energy_above_hull_meV_per_atom": 96, "magnetic_order": "antiferromagnetic"}, "notes_on_the_results": {"notes": ["It isn't an altermagnet, since a translation takes one spin's atoms to the other's, which makes the two spins' bands the same at every k-point. None of the orders that were searched is one.", "The remaining notes are on the crystal's structure and ground state.", "The crystal's relaxation began in space group Amm2 with 8 atoms in the primitive cell, and didn't keep that symmetry.", "Against the structure on which the magnetic orders were first compared, the lowest one's relaxation strains the crystal by up to 4.4% and shifts atoms by up to 0.29 Å."]}}